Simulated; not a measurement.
{"formula": "La2ZnSi", "space_group": "Fm-3m", "property": "Bader charges", "method": {"name": "r²SCAN, with Bader's analysis of the density", "program": "our DFT code", "known_error": "In our tests on over 100 crystals, our DFT code's and VASP's mean charges of an element differed by 0.01 e in the median, and by about 0.3 e at most, in perchlorates, where our DFT code's match a calculation with all the electrons."}, "notes": ["A Bader charge is not an oxidation state: in a salt it's usually smaller, and in an alloy it also counts how the atoms share the space.", "Our own script averages the atoms' charges, and gives any maximum of the density on a bond between two like atoms of a non-metal or metalloid to those atoms.", "Electrons between the atoms, as in an electride, count as an atom's unless the density has a maximum there."], "values": {"mean_charges_e": {"La": 1.23, "Zn": -0.81, "Si": -1.65}, "mean_basin_volumes_Å3": {"La": 24.1, "Zn": 24.2, "Si": 30.8}}, "structure": {"cell": {"a": 7.446}, "sites": [["La", "8c", 0.25, 0.25, 0.25], ["Zn", "4a", 0, 0, 0], ["Si", "4b", 0.5, 0.5, 0.5]], "relaxed_in": "r²SCAN", "starting_structure": "a calculated one from the Alexandria database"}, "ground_state": {"method": "r²SCAN", "program": "our DFT code", "energy_above_hull_meV_per_atom": 112, "magnetic_order": "none"}, "notes_on_the_results": {"notes": ["The remaining notes are on the crystal's structure and ground state.", "Another structure of this formula, one from Alexandria in space group P2_1/m, lies 98 meV per atom below the crystal."]}, "run_times": {"this_property": ["Our DFT code, r²SCAN single point with Bader charges (4 atoms, 13×13×13 k-mesh): 12 s on 4 vCPUs (Intel Xeon)."]}}